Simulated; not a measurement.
{"formula": "K2Sn(OH)6", "space_group": "R-3", "property": "Seebeck coefficient against doping and temperature", "of": {"carriers": "electrons"}, "method": {"name": "Boltzmann equation at a constant relaxation time, on r²SCAN's bands with spin–orbit coupling", "program": "The DFT code and BoltzTraP2 26.3.1", "known_error": "In our only tests with gaps over 1 eV in r²SCAN, on three oxides and TiCoSb, whose gaps reach 2.2 eV, it fell short of all 14 measured coefficients, typically by a third."}, "notes": ["BoltzTraP2 interpolated the bands from 110 k-points that symmetry leaves distinct, and misses further points near the edges by about 1 meV.", "Each mass is that of one parabolic band with as many electrons and the same conductivity or Seebeck coefficient.", "The values without an axis are for grains of all orientations side by side.", "While one sign of carrier conducts, the coefficient depends on how the relaxation time changes with energy, and not on its length. The second set of values has scattering in proportion to the density of states, which in doped crystals missed measurements by more, nearly always falling short, and sometimes had the wrong sign.", "The highest power factor is sought among the dopings of 10¹⁷ to 10²¹ per cm³ that give the coefficient the carriers' own sign, and leave the Fermi level within 0.5 eV of the gap.", "Doping only moves the Fermi level in the static crystal's bands, which is crude at 10²¹ per cm³. Phonon drag and polarons are left out, and whether the crystal can be so doped or so heated isn't calculated.", "The remaining notes are on the crystal's structure and ground state.", "The gap in r²SCAN is typically 20 to 30% too narrow, by our tests."], "caution": "Some of these results are doubtful; see the notes after them.", "values": {"net_doping_per_cm3": [1e+18, 1e+19, 1e+20, 1e+21], "seebeck_coefficient_microvolt_per_K": {"300 K": [-386, -197, -60, null], "600 K": [-476, -281, -112, null], "900 K": [-530, -333, -152, null]}, "seebeck_coefficient_with_scattering_by_density_of_states_microvolt_per_K": {"300 K": [-337, -155, -38, null], "600 K": [-428, -235, -77, null], "900 K": [-480, -284, -110, null]}, "seebeck_coefficient_by_axis_microvolt_per_K": {"a": {"300 K": [-386, -197, -60, null], "600 K": [-476, -281, -112, null], "900 K": [-530, -333, -152, null]}, "c": {"300 K": [-386, -197, -60, null], "600 K": [-476, -281, -112, null], "900 K": [-530, -334, -152, null]}}, "conductivity_over_relaxation_time_1e18_per_ohm_m_s": {"300 K": [0.064, 0.64, 6.1, null], "600 K": [0.062, 0.62, 6.0, null], "900 K": [0.061, 0.6, 5.9, null]}, "conductivity_over_relaxation_time_by_axis_1e18_per_ohm_m_s": {"a": {"300 K": [0.063, 0.63, 6.0, null], "600 K": [0.061, 0.61, 5.9, null], "900 K": [0.06, 0.6, 5.8, null]}, "c": {"300 K": [0.066, 0.65, 6.2, null], "600 K": [0.064, 0.64, 6.1, null], "900 K": [0.062, 0.62, 6.0, null]}}, "fermi_level_above_the_conduction_band_bottom_eV": {"300 K": [-0.05, 0.02, 0.17, null], "600 K": [-0.16, -0.03, 0.16, null], "900 K": [-0.28, -0.1, 0.14, null]}, "conductivity_mass_in_electron_masses": {"300 K": [0.44, 0.44, 0.46, null], "600 K": [0.45, 0.45, 0.47, null], "900 K": [0.47, 0.47, 0.48, null]}, "seebeck_mass_in_electron_masses": {"300 K": [0.43, 0.43, 0.44, null], "600 K": [0.44, 0.44, 0.44, null], "900 K": [0.44, 0.44, 0.45, null]}, "highest_power_factor_over_relaxation_time_1e10_W_per_m_K2_s": {"300 K": 2.7, "600 K": 7.6, "900 K": 14}, "doping_at_that_power_factor_per_cm3": {"300 K": 3e+19, "600 K": 7e+19, "900 K": 1e+20}, "seebeck_coefficient_at_that_power_factor_microvolt_per_K": {"300 K": -129, "600 K": -131, "900 K": -134}, "gap_of_these_bands_eV": 4.61}, "structure": {"cell": {"a": 6.553, "c": 12.604}, "sites": [["K", "6c", 0, 0, 0.2884], ["Sn", "3a", 0, 0, 0], ["O", "18f", 0.04, 0.4611, 0.7598], ["H", "18f", 0.0043, 0.562, 0.8038]], "relaxed_in": "r²SCAN", "starting_structure": "a measured one from the Crystallography Open Database"}, "ground_state": {"method": "r²SCAN", "program": "dft", "energy_above_hull_meV_per_atom": 0, "magnetic_order": "none"}, "notes_on_the_results": {"notes": ["The bands have a gap of 4.61 eV, against a gap of 4.61 eV without spin–orbit coupling.", "Within 0.3 eV of their bottom, the conduction bands have minima at Γ (one valley).", "A null Seebeck coefficient at one doping is where the Fermi level would lie over 0.5 eV beyond the gap, which wasn't calculated."]}, "run_times": {"this_property": ["r²SCAN+SOC single point with band energies, 3 runs (15 atoms, 4×4×4 k-mesh): from 7 s (bands at 15 k-points) to 12 s (bands at 60 k-points) on 16 vCPUs (AMD EPYC), summing to 29 s.", "BoltzTraP2, band interpolation and Boltzmann transport (15 atoms, 11 bands, 110 irreducible k-points): 7 s on 4 vCPUs (Intel Xeon).", "BoltzTraP2, band interpolation and search for valleys (15 atoms, 11 bands, 110 irreducible k-points): 3 s on 4 vCPUs (Intel Xeon).", "Together these used 8.4 vCPU-minutes."]}}